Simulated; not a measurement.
{"formula": "Ti5Sn2Sb", "space_group": "Pbam", "property": "Mössbauer parameters", "of": {"nucleus": "119Sn"}, "method": {"name": "r²SCAN", "program": "dft", "known_error": "In our tests its isomer shifts missed 27 measured ones by 0.12 mm/s on average, and its splittings were typically a quarter off, and too large for tin(II)."}, "notes": ["The parameters are for atoms at rest. Velocities are for the γ ray of 23.87 keV. The splitting has the sign of eQVzz, for the excited level's tabulated quadrupole moment Q of −132 mb (Stone, IAEA, INDC(NDS)-0833, 2021).", "The hyperfine field rests on the calculated magnetic order, leaves out its orbital and dipolar parts, and isn't given as a value. At Sb in Pd₂MnSb it was 15% too large (Phys. Rev. C 13, OSTI 7362589).", "The isomer shift is against CaSnO₃ or SnO₂, from the density at the nucleus by a straight line that is fitted to the measured shifts of 27 sites. How well it ranks similar crystals hasn't been tested.", "Spin–orbit coupling is left out, which can move the gradients at and beside Sn and Sb. In our tests it moved some heavy elements' by next to nothing, and Bi's in Bi₂Se₃ by over half.", "The gradients are those of the magnetic state, whose order, uneven filling of the orbitals or slight distortion can give a site a gradient or an asymmetry that the structure's symmetry forbids.", "The remaining notes are on the crystal's structure and ground state.", "r²SCAN can give a metal moments that are too large, or that the real one lacks, and can choose the wrong order."], "caution": "The crystal's structure or ground state is in some doubt; see the notes after the results.", "structure": {"cell": {"a": 5.772, "b": 11.014, "c": 4.71}, "sites": [["Ti", "2a", 0, 0, 0], ["Ti", "4g", 0.1688, 0.2357, 0], ["Ti", "4h", 0.1383, 0.6002, 0.5], ["Sn", "4h", 0.1168, 0.8527, 0.5], ["Sb", "2c", 0, 0.5, 0]], "relaxed_in": "r²SCAN", "starting_structure": "a calculated one from the Alexandria database"}, "values": {"sites": {"Sn": {"isomer_shift_mm_per_s": 1.69, "quadrupole_splitting_mm_per_s": -0.52, "Vzz_1e21_V_per_m2": 6.27, "asymmetry": 0.03, "Vzz_axis": "at 56° to its shortest bond (to Ti)", "contact_hyperfine_field_T": null}}}, "ground_state": {"method": "r²SCAN", "program": "dft", "energy_above_hull_meV_per_atom": 90, "magnetic_order": "ferromagnetic", "kind_of_order_is_decided_in_this_method": false}, "notes_on_the_results": {"notes": ["At Sn the calculation gives a contact hyperfine field of −2.5 T, counted as positive along the crystal's net spin moment.", "By Löwdin's projections, Sn's valence shell holds 1.41 s and 3.25 p electrons, of which the p orbital along the axis of Vzz holds 1.04 electrons, and the two across it 1.11 each on average. These counts move charge from anions to cations, so they compare only between sites with like neighbours, and to about 0.03 electron. In our tests an imbalance of under 0.2 electron followed the gradient poorly. In a few test crystals an s electron was worth about +3.6 mm/s of shift, and a p electron −0.4.", "The remaining notes are on the crystal's structure and ground state.", "The magnetic order is undecided, since the lowest states are too close to rank with confidence."]}, "run_times": {"this_property": ["r²SCAN single point with electric field gradients, 2 runs (16 atoms, spin-polarised): 59 s (336 k-points) and 94 s (660 k-points) on 16 vCPUs (AMD EPYC).", "r²SCAN single point (16 atoms, 336 k-points, spin-polarised): 1.8 min on 16 vCPUs (AMD EPYC).", "Together these used 69 vCPU-minutes."]}}